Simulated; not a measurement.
{"formula": "Sr9Ni7O21", "space_group": "P1", "property": "relaxed structure and formation energy", "method": {"name": "r²SCAN+U (U = 2.4 eV on Ni)", "program": "dft", "known_error": "On oxides and halides with a U in our tests, it missed measured formation enthalpies by 0.03 eV per atom and volumes by 1% on average. Its competing phases and elements may have used any of our builds. Put on one zero, their energies agreed within 0.13 meV per atom in nine of ten, but about one magnetic run in fifty ended in another state."}, "notes": ["DFT took every step of the relaxation. No distortion of lower symmetry was looked for, except any that an order of spins or orbitals brings, so the crystal may be unstable against one.", "The hull is built from a list of measured and predicted phases of these elements, in the same method. Most of those were relaxed by a learned potential and then loosely by DFT, which in a few left the potential's cell as it was.", "The energies of the metals with a U, and of O₂, F₂ and Cl₂, each have a shift that is fitted to measured formation enthalpies.", "A label such as Sr1 counts that element's sites, in the structure's order.", "The formation energy is relative to fcc Sr (ferromagnetic in r²SCAN, unlike the real metal; the moments lower that metal by about 8 meV per Sr atom), Ni's fitted energy and O₂'s fitted energy.", "Our list of phases has no other structure of this formula, so none was compared.", "The relaxed crystal is itself among the listed phases, one from the Materials Project.", "In our tests on oxides of divalent Mn or Ni, the gap in r²SCAN with a U was mostly too narrow, by up to 1.8 eV.", "r²SCAN+U can choose the wrong magnetic order, or give one to a crystal that really has none."], "caution": "Some of these results are doubtful; see the notes after them.", "structure": {"cell": {"a": 9.481, "b": 9.503, "c": 13.085, "alpha": 89.96, "beta": 111.18, "gamma": 119.89}, "sites": [["Sr", "1a", 0, 0, 0], ["Sr", "1a", 0.0056, 0.1782, 0.5025], ["Sr", "1a", 0.1083, 0.5365, 0.6677], ["Sr", "1a", 0.1092, 0.7479, 0.1675], ["Sr", "1a", 0.197, 0.1197, 0.3321], ["Sr", "1a", 0.1989, 0.2615, 0.8356], ["Sr", "1a", 0.3198, 0.8234, 0.5015], ["Sr", "1a", 0.3278, 0.6719, 0.9977], ["Sr", "1a", 0.4556, 0.39, 0.1615], ["Sr", "1a", 0.4612, 0.2507, 0.6655], ["Sr", "1a", 0.5412, 0.9685, 0.8352], ["Sr", "1a", 0.5463, 0.7574, 0.3351], ["Sr", "1a", 0.6485, 0.3316, 0.0007], ["Sr", "1a", 0.6603, 0.5032, 0.4996], ["Sr", "1a", 0.7395, 0.8879, 0.6621], ["Sr", "1a", 0.7476, 0.0412, 0.1693], ["Sr", "1a", 0.9075, 0.4698, 0.3382], ["Sr", "1a", 0.9141, 0.612, 0.8364], ["Ni", "1a", 0.1065, 0.3922, 0.1749], ["Ni", "1a", 0.1061, 0.9525, 0.6757], ["Ni", "1a", 0.2543, 0.9578, 0.8947], ["Ni", "1a", 0.2621, 0.4695, 0.3977], ["Ni", "1a", 0.3931, 0.5286, 0.6068], ["Ni", "1a", 0.3937, 0.037, 0.1035], ["Ni", "1a", 0.5416, 0.1087, 0.326], ["Ni", "1a", 0.6065, 0.6743, 0.8258], ["Ni", "1a", 0.6832, 0.6778, 0.0451], ["Ni", "1a", 0.6866, 0.1793, 0.5448], ["Ni", "1a", 0.823, 0.2481, 0.7506], ["Ni", "1a", 0.8302, 0.7595, 0.2507], ["Ni", "1a", 0.9581, 0.3166, 0.9564], ["Ni", "1a", 0.9653, 0.813, 0.4564], ["O", "1a", 0.0175, 0.6685, 0.5237], ["O", "1a", 0.0326, 0.9223, 0.7966], ["O", "1a", 0.0491, 0.5156, 0.0454], ["O", "1a", 0.0414, 0.2816, 0.3049], ["O", "1a", 0.0497, 0.4208, 0.8486], ["O", "1a", 0.054, 0.8039, 0.3474], ["O", "1a", 0.1529, 0.3144, 0.0492], ["O", "1a", 0.1747, 0.8496, 1.0006], ["O", "1a", 0.176, 0.9959, 0.5552], ["O", "1a", 0.1801, 0.4997, 0.5019], ["O", "1a", 0.2, 0.5993, 0.3079], ["O", "1a", 0.2132, 0.7666, 0.8187], ["O", "1a", 0.2767, 0.3802, 0.6828], ["O", "1a", 0.2947, 0.067, 0.194], ["O", "1a", 0.3185, 0.1453, 0.9959], ["O", "1a", 0.3325, 0.3525, 0.5005], ["O", "1a", 0.3386, 0.0861, 0.7969], ["O", "1a", 0.3592, 0.4404, 0.305], ["O", "1a", 0.4541, 0.715, 0.7037], ["O", "1a", 0.4581, 0.9119, 0.1981], ["O", "1a", 0.4725, 0.4816, 0.9769], ["O", "1a", 0.4896, 0.1804, 0.454], ["O", "1a", 0.4764, 1.0029, 1.0007], ["O", "1a", 0.4808, 0.6515, 0.5038], ["O", "1a", 0.5955, 0.0737, 0.6531], ["O", "1a", 0.6067, 0.7147, 0.154], ["O", "1a", 0.6096, 0.7882, 0.9456], ["O", "1a", 0.5969, 0.981, 0.4572], ["O", "1a", 0.6129, 0.2279, 0.1939], ["O", "1a", 0.6188, 0.573, 0.7057], ["O", "1a", 0.7445, 0.3012, 0.848], ["O", "1a", 0.7459, 0.6308, 0.3467], ["O", "1a", 0.7792, 0.3792, 0.6525], ["O", "1a", 0.7715, 0.651, 0.9476], ["O", "1a", 0.7909, 0.2811, 0.4516], ["O", "1a", 0.7801, 0.58, 0.1544], ["O", "1a", 0.8497, 0.212, 0.0466], ["O", "1a", 0.8677, 0.1184, 0.8487], ["O", "1a", 0.8763, 0.8345, 0.5547], ["O", "1a", 0.8825, 0.9357, 0.3511], ["O", "1a", 0.8994, 0.1957, 0.6527], ["O", "1a", 0.9078, 0.8828, 0.1503]], "relaxed_in": "r²SCAN+U (U = 2.4 eV on Ni)", "before_relaxation": {"source": "a calculated one from the Materials Project", "space_group": "P1", "cell": {"a": 9.537, "b": 9.571, "c": 13.287, "alpha": 90.07, "beta": 111, "gamma": 119.83}, "sites": [["Sr", "1a", 0, 0, 0], ["Sr", "1a", 0.0015, 0.1721, 0.5004], ["Sr", "1a", 0.1084, 0.5346, 0.6649], ["Sr", "1a", 0.1119, 0.7461, 0.1664], ["Sr", "1a", 0.1951, 0.1165, 0.3262], ["Sr", "1a", 0.2, 0.2576, 0.8312], ["Sr", "1a", 0.3212, 0.8225, 0.4945], ["Sr", "1a", 0.3246, 0.6618, 0.9938], ["Sr", "1a", 0.4579, 0.3865, 0.1585], ["Sr", "1a", 0.46, 0.2461, 0.6634], ["Sr", "1a", 0.5412, 0.9631, 0.8326], ["Sr", "1a", 0.5456, 0.7513, 0.3313], ["Sr", "1a", 0.6565, 0.329, 0.0025], ["Sr", "1a", 0.6583, 0.4918, 0.4912], ["Sr", "1a", 0.7398, 0.884, 0.6594], ["Sr", "1a", 0.7465, 0.0372, 0.1682], ["Sr", "1a", 0.9087, 0.4672, 0.3339], ["Sr", "1a", 0.9123, 0.6064, 0.832], ["Ni", "1a", 0.1022, 0.3824, 0.1703], ["Ni", "1a", 0.1046, 0.9485, 0.6725], ["Ni", "1a", 0.2529, 0.9496, 0.8913], ["Ni", "1a", 0.2645, 0.4666, 0.395], ["Ni", "1a", 0.3916, 0.5219, 0.6039], ["Ni", "1a", 0.3941, 0.0344, 0.1], ["Ni", "1a", 0.5403, 0.0991, 0.3251], ["Ni", "1a", 0.6087, 0.6725, 0.823], ["Ni", "1a", 0.682, 0.6725, 0.0417], ["Ni", "1a", 0.6852, 0.1743, 0.5429], ["Ni", "1a", 0.8217, 0.2436, 0.7476], ["Ni", "1a", 0.8303, 0.7571, 0.2475], ["Ni", "1a", 0.9554, 0.3095, 0.9524], ["Ni", "1a", 0.9661, 0.8082, 0.4534], ["O", "1a", 0.0204, 0.6615, 0.518], ["O", "1a", 0.0314, 0.9149, 0.7894], ["O", "1a", 0.035, 0.5038, 0.0457], ["O", "1a", 0.0412, 0.2847, 0.2961], ["O", "1a", 0.0486, 0.4188, 0.8477], ["O", "1a", 0.0565, 0.8027, 0.3442], ["O", "1a", 0.159, 0.323, 0.0499], ["O", "1a", 0.1732, 0.8439, 0.9993], ["O", "1a", 0.1747, 0.9923, 0.5558], ["O", "1a", 0.1789, 0.4949, 0.4974], ["O", "1a", 0.2091, 0.6022, 0.3067], ["O", "1a", 0.2135, 0.756, 0.8178], ["O", "1a", 0.2697, 0.3704, 0.6773], ["O", "1a", 0.2982, 0.0717, 0.1905], ["O", "1a", 0.3172, 0.1396, 0.9909], ["O", "1a", 0.3299, 0.3446, 0.4958], ["O", "1a", 0.3322, 0.0759, 0.7897], ["O", "1a", 0.3616, 0.4332, 0.3031], ["O", "1a", 0.4566, 0.7095, 0.7039], ["O", "1a", 0.4578, 0.9146, 0.2016], ["O", "1a", 0.472, 0.4717, 0.9751], ["O", "1a", 0.4767, 0.1566, 0.4479], ["O", "1a", 0.4767, 0.9952, 0.9988], ["O", "1a", 0.4839, 0.6463, 0.502], ["O", "1a", 0.5937, 0.0652, 0.649], ["O", "1a", 0.6033, 0.7109, 0.1503], ["O", "1a", 0.6051, 0.7792, 0.9389], ["O", "1a", 0.6118, 0.9791, 0.457], ["O", "1a", 0.6179, 0.2258, 0.1865], ["O", "1a", 0.6186, 0.5694, 0.707], ["O", "1a", 0.7397, 0.2916, 0.8461], ["O", "1a", 0.7452, 0.6263, 0.3431], ["O", "1a", 0.7699, 0.3756, 0.6452], ["O", "1a", 0.7703, 0.65, 0.9415], ["O", "1a", 0.7765, 0.2783, 0.4434], ["O", "1a", 0.7824, 0.5771, 0.1516], ["O", "1a", 0.8505, 0.195, 0.0423], ["O", "1a", 0.874, 0.1129, 0.8486], ["O", "1a", 0.8797, 0.828, 0.5553], ["O", "1a", 0.8825, 0.9348, 0.3488], ["O", "1a", 0.9006, 0.1971, 0.6485], ["O", "1a", 0.9081, 0.8811, 0.1471]]}}, "values": {"formation_energy_eV_per_atom": -2.063, "energy_above_hull_meV_per_atom": 10, "band_gap_eV": 1.38, "gap_is_direct": false, "least_direct_gap_eV": 1.39, "density_g_per_cm3": 5.49, "volume_Å3_per_atom": 12.56, "magnetic_order": "ferromagnetic", "kind_of_order_is_decided_in_this_method": false, "net_moment_μB_per_formula_unit": 2.0, "dimensions_of_bonding": 3, "is_polar": true, "nearest_neighbours_Å": {"Ni–O": 1.81, "Sr–O": 2.38}, "neighbours": {"Sr1, Sr2, Sr7, Sr13 and Sr14": "10 O at 2.48 to 3.16 Å", "Sr3, Sr5 and Sr16": "8 O at 2.39 to 2.79 Å [more O from 3.09 Å]", "Sr4 and Sr12": "9 O (8 at 2.39 to 2.73 and 1 at 3.13 Å) and 1 Ni at 3.11 to 3.13 Å", "Sr6": "9 O at 2.38 to 3.06 Å", "Sr8": "10 O at 2.52 to 3.15 Å and 1 Ni at 3.17 Å", "Sr9, Sr10, Sr11, Sr15, Sr17 and Sr18": "9 O at 2.41 to 3.00 Å", "Ni1 and Ni7": "6 O at 2.07 to 2.20 Å [distorted NiO₆ trigonal prism]", "Ni2 and Ni8": "4 O at 1.89 to 1.92 Å [NiO₄ square, angles 81 to 98°]", "Ni3, Ni4, Ni5, Ni6, Ni9, Ni10, Ni11, Ni12, Ni13 and Ni14": "6 O at 1.81 to 2.00 Å [NiO₆ octahedron, uneven bonds, angles 79 to 98°]", "O1, O12, O13 and O21": "1 Ni at 1.81 to 1.86 Å and 4 Sr at 2.38 to 2.82 Å", "O2, O5, O6, O8, O10, O15, O16, O17, O19, O23, O24, O25, O26, O30, O31, O32, O33, O36, O38, O40, O41 and O42": "2 Ni at 1.85 to 2.00 Å (79 to 90° apart) and 4 Sr at 2.48 to 2.98 Å", "O3, O4, O11, O14, O18, O20 and O29": "2 Ni (1 at 1.82 to 1.87 and 1 at 2.12 to 2.20 Å) (Ni–O–Ni 81 to 83°) and 4 Sr at 2.42 to 3.10 Å", "O7, O22, O28, O35 and O37": "2 Ni (1 at 1.81 to 1.82 and 1 at 2.07 to 2.16 Å) (81 to 84° apart) and 4 Sr (2 at 2.39 to 2.60 and 2 at 2.89 to 3.16 Å)", "O9": "2 Ni at 1.83 and 1.89 Å (93° apart) and 3 Sr (1 at 2.43, 1 at 2.82 and 1 at 2.84 Å)", "O27": "2 Ni at 1.83 and 1.89 Å (93° apart) and 3 Sr (1 at 2.42, 1 at 2.68 and 1 at 2.99 Å)", "O34": "2 Ni at 1.84 and 1.89 Å (92° apart) and 4 Sr (1 at 2.45 and 3 at 2.82 to 3.13 Å)", "O39": "2 Ni at 1.83 and 1.89 Å (92° apart) and 4 Sr (2 at 2.43 to 2.67 and 2 at 3.04 to 3.13 Å)"}, "shortest_distances_of_other_pairs_Å": {"Ni–Ni": 2.45, "Sr–Ni": 3.05, "Sr–Sr": 3.45}, "lowest_mixture_of_other_formulas": [{"formula": "Sr4Ni3O9", "space_group": "P321", "share_of_atoms": 0.865, "formation_energy_eV_per_atom": -2.105, "structure_is_from": "the Materials Project"}, {"formula": "SrNiO3", "space_group": "Pnma", "share_of_atoms": 0.135, "formation_energy_eV_per_atom": -1.87, "structure_is_from": "our own calculations"}], "energy_above_that_mixture_meV_per_atom": 10, "lower_form_from_a_second_start": {"space_group": "P1", "cell": {"a": 9.463, "b": 9.484, "c": 13.135, "alpha": 89.98, "beta": 111.01, "gamma": 120.01}, "sites": [["Sr", "1a", 0, 0, 0], ["Sr", "1a", 0.0014, 0.17, 0.5008], ["Sr", "1a", 0.1135, 0.538, 0.6664], ["Sr", "1a", 0.1104, 0.7481, 0.1675], ["Sr", "1a", 0.1989, 0.1153, 0.3353], ["Sr", "1a", 0.2005, 0.2613, 0.8391], ["Sr", "1a", 0.3308, 0.829, 0.5015], ["Sr", "1a", 0.3319, 0.6737, 1.0003], ["Sr", "1a", 0.4602, 0.3923, 0.1622], ["Sr", "1a", 0.4657, 0.2494, 0.6666], ["Sr", "1a", 0.5516, 0.9729, 0.8371], ["Sr", "1a", 0.5507, 0.7577, 0.3363], ["Sr", "1a", 0.654, 0.3344, -0.0005], ["Sr", "1a", 0.6626, 0.5027, 0.5014], ["Sr", "1a", 0.7474, 0.8886, 0.6617], ["Sr", "1a", 0.7495, 0.0395, 0.1679], ["Sr", "1a", 0.914, 0.4708, 0.3394], ["Sr", "1a", 0.9132, 0.6178, 0.8355], ["Ni", "1a", 0.11, 0.391, 0.1746], ["Ni", "1a", 0.1192, 0.9147, 0.6844], ["Ni", "1a", 0.2602, 0.9687, 0.8981], ["Ni", "1a", 0.2611, 0.4633, 0.3966], ["Ni", "1a", 0.4014, 0.5342, 0.604], ["Ni", "1a", 0.3975, 0.0373, 0.1045], ["Ni", "1a", 0.5422, 0.126, 0.3183], ["Ni", "1a", 0.5593, 0.6257, 0.8183], ["Ni", "1a", 0.6871, 0.6805, 0.0463], ["Ni", "1a", 0.6954, 0.174, 0.5462], ["Ni", "1a", 0.8325, 0.2558, 0.7515], ["Ni", "1a", 0.832, 0.7573, 0.2513], ["Ni", "1a", 0.9649, 0.3214, 0.9566], ["Ni", "1a", 0.9692, 0.8111, 0.4564], ["O", "1a", 0.0263, 0.6704, 0.5243], ["O", "1a", 0.0378, 0.9358, 0.8083], ["O", "1a", 0.0553, 0.5175, 0.0486], ["O", "1a", 0.0409, 0.2757, 0.3043], ["O", "1a", 0.0588, 0.4323, 0.8497], ["O", "1a", 0.056, 0.8009, 0.3458], ["O", "1a", 0.1593, 0.3182, 0.0477], ["O", "1a", 0.178, 0.8506, 1.0011], ["O", "1a", 0.1819, 0.995, 0.5528], ["O", "1a", 0.1798, 0.4922, 0.5021], ["O", "1a", 0.201, 0.5946, 0.3074], ["O", "1a", 0.2017, 0.7861, 0.7991], ["O", "1a", 0.3176, 0.4118, 0.7036], ["O", "1a", 0.3007, 0.0751, 0.1942], ["O", "1a", 0.3276, 0.1496, 1.0009], ["O", "1a", 0.3337, 0.3477, 0.5017], ["O", "1a", 0.3594, 0.1055, 0.8091], ["O", "1a", 0.3597, 0.4356, 0.3047], ["O", "1a", 0.4547, 0.724, 0.6931], ["O", "1a", 0.4586, 0.915, 0.2036], ["O", "1a", 0.4758, 0.4861, 0.9746], ["O", "1a", 0.4842, 0.1484, 0.4512], ["O", "1a", 0.4774, 0.999, 1.0012], ["O", "1a", 0.4786, 0.6462, 0.4994], ["O", "1a", 0.6081, 0.0779, 0.6566], ["O", "1a", 0.6078, 0.7143, 0.1558], ["O", "1a", 0.6099, 0.7912, 0.9498], ["O", "1a", 0.6347, 0.9754, 0.4779], ["O", "1a", 0.62, 0.2271, 0.1937], ["O", "1a", 0.6282, 0.5765, 0.6951], ["O", "1a", 0.7518, 0.3066, 0.8478], ["O", "1a", 0.7487, 0.6268, 0.3468], ["O", "1a", 0.7822, 0.3807, 0.6507], ["O", "1a", 0.7762, 0.6491, 0.9518], ["O", "1a", 0.7881, 0.275, 0.448], ["O", "1a", 0.7806, 0.579, 0.1546], ["O", "1a", 0.8538, 0.2109, 0.0444], ["O", "1a", 0.8771, 0.1262, 0.8497], ["O", "1a", 0.8759, 0.8216, 0.5537], ["O", "1a", 0.8853, 0.9332, 0.3524], ["O", "1a", 0.9167, 0.208, 0.6565], ["O", "1a", 0.9109, 0.883, 0.1517]]}}, "notes_on_the_results": {"notes": ["A second start reached a lower form with another magnetic state, so the kind of order isn't decided.", "The lowest orders that were compared lie within 1 meV per magnetic atom of each other, so in this method the crystal would order only below about 10 K, if at all, unless other pairs of spins couple more strongly.", "Through its 8 to 10 O, each Sr shares faces with 4 to 6 Sr and 2 to 4 Ni, edges with 2 to 4 Sr and 1 to 3 Ni, and corners with 4 to 6 Sr and 3 to 6 Ni. Through its 4 to 6 O, each Ni shares faces with 0 to 6 Sr and 0 to 2 Ni, edges with 0 to 9 Sr and 0 to 2 Ni, and corners with 5 to 7 Sr.", "Started from a learned potential's guess instead, DFT relaxes the crystal into another form, with space group P1 and 12.56 Å³ per atom, which is 8 meV per atom lower, and which the energy above the hull doesn't count. That form is ferrimagnetic, with moments of up to 1.68 μB within atomic spheres.", "Neighbours in that form: Sr1, Sr2, Sr8 and Sr14 have 10 O at 2.46 to 3.12 Å. Sr3 and Sr12 have 8 O at 2.38 to 2.73 Å [1 more O at 3.13 to 3.15 Å]. Sr4 and Sr10 have 9 O (8 at 2.40 to 2.72 and 1 at 3.08 Å). Sr5 and Sr16 have 9 O (8 at 2.41 to 2.76 and 1 at 3.10 to 3.11 Å) and 1 Ni at 3.10 to 3.12 Å. Sr6, Sr9, Sr15 and Sr17 have 9 O at 2.37 to 2.99 Å. Sr7 and Sr13 have 10 O at 2.54 to 3.08 Å. Sr11 and Sr18 have 9 O at 2.42 to 3.02 Å. Ni1 has 6 O at 2.09 to 2.19 Å [distorted NiO₆ trigonal prism]. Ni2, Ni7 and Ni8 have 6 O (5 at 2.04 to 2.12 and 1 at 2.59 to 2.68 Å) and 1 Ni at 2.56 to 2.57 Å [distorted NiO₆ trigonal prism]. Ni3, Ni4, Ni5, Ni6, Ni9, Ni10, Ni11, Ni12, Ni13 and Ni14 have 6 O at 1.80 to 2.00 Å [NiO₆ octahedron, uneven bonds, angles 80 to 98°]. O1, O21 and O28 have 2 Ni (1 at 1.80 and 1 at 2.59 to 2.68 Å) and 4 Sr at 2.37 to 2.90 Å. O2, O5, O6, O8, O10, O14, O15, O16, O17, O19, O23, O24, O25, O26, O29, O30, O31, O32, O33, O36, O38, O40, O41 and O42 have 2 Ni at 1.85 to 2.08 Å (79 to 83° apart) and 4 Sr at 2.46 to 2.81 Å. O3, O7, O27, O35 and O37 have 2 Ni (1 at 1.82 to 1.83 and 1 at 2.05 to 2.15 Å) (82 to 90° apart) and 4 Sr (2 at 2.40 to 2.63 and 2 at 2.94 to 3.15 Å). O4, O11, O12, O13, O18 and O20 have 2 Ni (1 at 1.86 to 1.88 and 1 at 2.11 to 2.19 Å) (80 to 83° apart) and 4 Sr at 2.47 to 2.96 Å. O9 has 2 Ni at 1.83 and 2.05 Å (90° apart) and 4 Sr (1 at 2.43 and 3 at 2.80 to 3.10 Å). O22 and O34 have 2 Ni (1 at 1.83 and 1 at 2.05 to 2.07 Å) (89 to 90° apart) and 4 Sr (1 at 2.43 and 3 at 2.78 to 3.08 Å). O39 has 2 Ni at 1.82 and 2.04 Å (90° apart) and 4 Sr (2 at 2.43 to 2.57 and 2 at 3.08 to 3.13 Å). The shortest Ni–Ni distance is 2.45 Å and Sr–Sr 3.47 Å.", "The other values and the later notes are of the crystal, and not of that form.", "The magnetic order is undecided, since the lowest states are too close to rank with confidence.", "Occupations of the d shells' natural orbitals, out of 1 for each spin, with U = 2.4 eV on Ni: Ni1, majority 1.00 × 4, 0.99 and minority 0.99 × 3, 0.15 × 2; Ni2, 0.99 × 2, 0.98, 0.94, 0.33 in both spins; Ni3, 1.00 × 3, 0.55, 0.53 in both spins; Ni4, 1.00 × 2, 0.99, 0.54 × 2 in both spins. Other sites are left out.", "The electrons with a U may settle in several states, and this is the lowest that a search found in this cell.", "The band gap runs from the top of the valence bands at the zone-boundary point k = (0.5, 0, 0) in the minority spin to the bottom of the conduction bands at Γ in the other. The least direct gap within one spin lies at Γ. Here k is in the reciprocal axes of the conventional cell."]}, "run_times": {"relaxation_and_ground_state": ["The learned potential PET-OMat, first guess at the structure, which DFT may not use (74 atoms): 32 s on 4 vCPUs (AMD EPYC).", "r²SCAN+U single point, 110 runs: from 31 s (74 atoms, 12 k-points, light settings) to 35 min (148 atoms, 30 k-points, spin-polarised) on 16 vCPUs, summing to 9.2 h.", "r²SCAN+U search for the lowest filling of the orbitals, 6 runs (74 atoms, 4 k-points, spin-polarised, light settings): 2.3 to 44 min each on 16 vCPUs, summing to 1.8 h.", "r²SCAN+U relaxation, 6 runs (74 atoms): from 99 s (12 k-points, 4 steps) to 12 min (3×3×3 k-mesh, spin-polarised, 9 steps) on 16 vCPUs (Intel Xeon), summing to 32 min.", "r²SCAN+U single point, 6 runs (74 atoms, spin-polarised): from 5.2 min (12 k-points) to 22 min (3×3×3 k-mesh, light settings) on 16 vCPUs, summing to 71 min.", "r²SCAN+U single point with band energies, 2 runs (74 atoms, 60 k-points, spin-polarised): 5.1 min (bands at 37 k-points) and 6.8 min (bands at 68 k-points) on 16 vCPUs (AMD EPYC).", "Together these used 207 vCPU-hours."]}}